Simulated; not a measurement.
{"step": "AlClF2* → AlClF* + F*", "face": "Al₃Ti(110)", "about": "Part of a network of reactions for the thermal atomic layer deposition of Al3Ti on itself. The slab was cut from the crystal at rev-vdW-DF2's lattice (a = 3.833, c = 8.610 Å), and is 8.1 Å thick, with its lowest 57% of atoms held and Al outermost. In rev-vdW-DF2 it had the lowest surface energy of 23 endings of 9 low-index faces that aren't polar, each in its smallest cell, at chemical potentials midway between those of the film's equilibria with its two neighbouring solids. In rev-vdW-DF2's tests of this slab with Cl, CO and an adatom, a finer k-mesh than the energies' moved an energy of adsorption by up to 0.03 eV (1.9%), a wider cell (where the site was the same) by 0.007 eV (0.5%), and more held layers by 0.07 eV (4.5%), where the percentages are of those energies' mean size.", "method": "Plane-wave PAW DFT in our DFT code. rev-vdW-DF2 made the structures and vibrations, from starts that learned potentials proposed, and r²SCAN+rVV10, optB88-vdW and RPBE are single points on those structures. optB88-vdW is close kin to rev-vdW-DF2, so their agreement shows little, and RPBE has no dispersion, so it binds large fragments too weakly. A star marks what is adsorbed. Each fragment is alone in its cell on a clean face, where a film that grows is crowded and rough. Energies are electronic, with no zero-point energy unless they say so. The slab is Al66Ti18, with its lowest 48 atoms held, in a cell of 1.40 nm² by 25 Å, with a dipole correction. Its k-mesh is 2×2 shifted for structures and 3×3 shifted for energies, which are extrapolated from a Gaussian smearing of 0.2 eV. Each energy had a search for lower electronic states. rev-vdW-DF2's also tested for a magnet, and the other methods have spin only where it found one. Wavenumbers are with the slab held still, so by the reduced mass the stretch of a bond to one of its atoms is too low, by up to about half where that atom is much the lighter. Reactants and products are each at their lowest found, and apart, from runs that aren't among those timed here. Free molecules and solids were relaxed in rev-vdW-DF2 too, in cells and meshes of their own, and each method has one cutoff for them and the slab. Atoms count as bonded within 1.22 times the sum of their covalent radii plus 0.1 Å, and hollows of different stacking aren't told apart.", "search": "The learned potential PET-MAD began 18 scans and 40 guesses with the bonds half made, and refined the lowest, which it also tried at 24 other places. Another learned potential climbed from 32 copies of the lowest tops. DFT tried 3 of the lowest paths, and a lower one may exist. Moves between sites and conformers are taken to be faster than the step. One calculator jumped between all these structures, which is the likely cause of any warning on its trajectory's energy.", "known_errors": ["Against 15 barriers of small molecules on Ru, Rh, Ir and NiAl, derived from measurements (three are those of functionals that match molecular beams, one of them RPBE), the mean absolute error was 0.41 eV (46% of the mean size) in rev-vdW-DF2, 0.50 (55%) in r²SCAN+rVV10, 0.35 (39%) in optB88-vdW and 0.16 (18%) in RPBE. On average rev-vdW-DF2 put the 7 from the gas 0.56 eV (77%) too low, the 5 splittings on the surface 0.29 eV (31%) too low and the 3 recombinations 0.28 eV (22%) too high. In rev-vdW-DF2, 29 differences between them of over 0.2 eV (0.87 on average) were 58% off, and 86% had the right sign. So rev-vdW-DF2 missed our pass mark (0.2 eV and 25%, with differences under 50% off and 85% right in sign). RPBE met it. Trends between faces are barely tested. No measured case had a halogen, a precursor or a large ligand, or was on Mo or a silicide.", "In all 26 whole reactions that were checked against tabulated enthalpies (of metal halides, carbonyls and RuO₄), all four methods put the way from the gaseous precursor to the film too far uphill, by a mean 1.6 to 1.9 eV a molecule (47% to 57% of the mean size). Their spread doesn't show this error, and how it's shared among the steps is unknown.", "A random 162 steps were searched again on PET-MAD alone, about three times as hard and from another seed. In rev-vdW-DF2 its top was over 0.1 eV lower (about 14% of a typical barrier) in 24, and that much higher in 11. Only 10 of the lower ones were converged saddles that lead to the products, and those were at most 0.5 eV lower.", "As a test of the program alone, VASP made r²SCAN+rVV10 single points on the same structures for 1099 steps of smaller fragments without spin. Its barriers differed from our DFT code's by a mean 0.004 eV (0.6% of their mean size), and by at most 0.03."], "outcome": "The top is a saddle that was converged on DFT's forces, with a negative curvature along its mode. DFT relaxations from its two sides gave the structures before and after it. Those could stop at 0.05 eV/Å, so either may be a shelf and no true minimum.", "top_above_the_reactants_eV": {"rev-vdW-DF2": 0.65, "r²SCAN+rVV10": 0.75, "optB88-vdW": 0.66, "RPBE": 0.59, "range": "0.16 eV, 24% of their mean size (0.10 eV without RPBE)"}, "top_above_the_free_molecule_eV": {"rev-vdW-DF2": -1.54, "r²SCAN+rVV10": -1.66, "optB88-vdW": -1.54, "RPBE": -0.93, "range": "0.73 eV, 51% of their mean size (0.12 eV without RPBE)", "signs": "agree"}, "reaction_energy_eV": {"rev-vdW-DF2": 0.5, "r²SCAN+rVV10": 0.56, "optB88-vdW": 0.52, "RPBE": 0.45, "range": "0.11 eV, 22% of their mean size (0.06 eV without RPBE)", "signs": "agree"}, "rates": {"about": "By transition-state theory, at kT/h over the highest in free energy of the top and the two sides, with no tunnelling, diffusion or count of equivalent paths. Where two fragments meet, a constant is per site, and is to be multiplied by both coverages. The adsorbate's atoms vibrate harmonically on a rigid slab, with imaginary modes and those under 50 cm⁻¹ raised to that, which understates the entropy of what is loosely bound.", "°C": [200, 300, 400], "forward": {"rev-vdW-DF2_zero_point_change_to_the_top_eV": -0.02, "rev-vdW-DF2_prefactor_over_the_top_at_300_°C_per_s": "1.0e+13", "log10_rate_constant_per_s": {"rev-vdW-DF2": [6.3, 7.5, 8.3], "r²SCAN+rVV10": [5.2, 6.6, 7.6], "optB88-vdW": [6.2, 7.4, 8.2], "RPBE": [6.9, 8.0, 8.8], "range": [1.7, 1.4, 1.2], "range_without_RPBE": [1.1, 0.9, 0.7]}}, "backward": {"rev-vdW-DF2_zero_point_change_to_the_top_eV": -0.01, "rev-vdW-DF2_prefactor_over_the_top_at_300_°C_per_s": "4.9e+12", "log10_rate_constant_per_s": {"rev-vdW-DF2": [11.2, 11.4, 11.6], "r²SCAN+rVV10": [10.7, 11.1, 11.3], "optB88-vdW": [11.2, 11.5, 11.7], "RPBE": [11.3, 11.5, 11.7], "range": [0.6, 0.4, 0.4], "range_without_RPBE": [0.5, 0.4, 0.4]}}, "from_the_gas": {"about": "Of an ideal gas that is trapped at every collision, and then either leaves or takes this step, on 15 sites a nm².", "collisions_per_site_and_s_at_10_Pa": [8100.0, 7300.0, 6800.0], "log10_chance_per_collision": {"rev-vdW-DF2": [0.0, 0.0, 0.0], "r²SCAN+rVV10": [0.0, 0.0, 0.0], "optB88-vdW": [0.0, 0.0, 0.0], "RPBE": [0.0, 0.0, 0.0], "range": [0.0, 0.0, 0.0], "range_without_RPBE": [0.0, 0.0, 0.0]}}}, "in_rev-vdW-DF2": {"apart": {"AlClF2*": "Al to 4 Al and 1 Ti; F to 1 Al (×2)", "AlClF*": "Al to 4 Al and 1 Ti; F to 1 Al", "F*": "F to 2 Al"}, "along_the_path": {"before": {"eV_against_the_top_on_the_structures_mesh": -0.65, "parting_Al1–F4_Å": 1.84, "bonded": "Al to 4 Al and 1 Ti; F to 1 Al (×2)"}, "top": {"eV_against_the_top_on_the_structures_mesh": 0.0, "parting_Al1–F4_Å": 3.05, "bonded": "Al to 4 Al and 1 Ti; F to 1 Al (×2)"}, "after": {"eV_against_the_top_on_the_structures_mesh": -0.14, "parting_Al1–F4_Å": 3.5, "bonded": "Al to 4 Al and 1 Ti; F to 1 Al; F to 2 Al"}}, "at_the_top": {"bonds_to_the_slab_Å": {"Al1–Ti(s)": [2.63], "Al1–Al(s)": [2.78, 2.85, 2.95, 3.05], "F3–Al(s)": [1.91], "F4–Al(s)": [1.76]}, "own_bonds_Å": {"Al1–Cl2": 2.13, "Al1–F3": 1.84}, "bader_charge_e": -1.6, "bader_charges_e": {"Al1": 1.11, "Cl2": -0.81, "F3": -0.97, "F4": -0.93}, "work_function_eV": {"clean": 4.3, "with_it": 4.84}, "d_band_centre_of_the_bonded_atoms_when_clean_eV": 1.23, "largest_move_of_a_slab_atom_Å": 0.14, "wavenumbers_cm-1": "123i 45 58 99 112 137 189 200 305 463 475 512", "structure_Å": "Al1 0.00 0.00 1.35; Cl2 0.93 0.66 3.15; F3 -1.19 -1.31 1.86; F4 -2.20 2.09 1.59; Ti(s) 0.05 0.16 -1.28; Al(s) 1.42 2.32 -0.03; Al(s) -1.41 -2.05 0.11; Al(s) -1.33 2.31 0.08; Al(s) 1.42 -2.01 -0.07"}}, "notes": ["No barrier was sought between the gas and its adsorbed state."], "run_times": ["a search for a fragment's poses with the learned potential PET-MAD (88 atoms): 368 s on 16 vCPUs (AMD EPYC).", "a search for a step's saddles with the learned potential PET-MAD (88 atoms): 454 s on 16 vCPUs (AMD EPYC).", "rev-vdW-DF2 search for a saddle and its ends in our DFT code, with the learned potential PET-MAD choosing the steps (88 atoms): 429 s on 16 vCPUs (AMD EPYC).", "rev-vdW-DF2 relaxation of a slab in our DFT code (84 atoms): 22 s on 16 vCPUs (AMD EPYC).", "rev-vdW-DF2 single point on a slab in our DFT code, with a search for lower electronic states, 3 runs (84 to 88 atoms): 16 to 228 s each on 16 vCPUs (AMD EPYC).", "r²SCAN+rVV10 single point on a slab in our DFT code, with a search for lower electronic states, 2 runs (84 to 88 atoms): 87 to 91 s each on 16 vCPUs (AMD EPYC).", "optB88-vdW single point on a slab in our DFT code, with a search for lower electronic states, 2 runs (84 to 88 atoms): 23 to 103 s each on 16 vCPUs (AMD EPYC, Intel Xeon).", "RPBE single point on a slab in our DFT code, with a search for lower electronic states, 2 runs (84 to 88 atoms): 21 s each on 16 vCPUs (AMD EPYC).", "searches for saddles and their ends with a learned potential, and not DFT (88 atoms): 8 s on one shared H100.", "rev-vdW-DF2 force constants of an adsorbate by finite differences in our DFT code (88 atoms): 253 s on 16 vCPUs (AMD EPYC)."]}